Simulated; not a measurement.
{"formula": "KPO3NH3", "space_group": "P2_1/c", "property": "surface energy and band edges", "of": {"face": "(0 1 0)", "termination": "3 O, with PH3 at 0.35 Å beneath it as cut"}, "method": {"name": "r²SCAN on a slab, with HSE06 for the band edges that are marked so", "program": "dft", "known_error": "In our tests on ten faces, ionisation energies were on average 0.4 eV off in HSE06 and 0.8 in r²SCAN, and up to 1.1 and 1.7 too low (MgO), and seven faces' affinities 0.3 and 0.4 eV off on average, and up to 0.9 and 1.2; the surface energy is untested."}, "notes": ["The band edges are the crystal's own, and leave out the face's states in the gap.", "The cut breaks 9.6 K–O (2.69 to 2.76 Å) bonds per nm², besides 3.2 H···O (1.76 Å) hydrogen bonds, for the two new faces together.", "The slab is bare and stoichiometric. A learned potential (PET-OMat) chose its cut and starting positions, from which r²SCAN relaxed it, with its middle held. A reconstruction may have been missed.", "The remaining notes are on the crystal's structure and ground state.", "The gap in r²SCAN is typically 20 to 30% too narrow, by our tests."], "caution": "The crystal's structure or ground state is in some doubt; see the notes after the results.", "structure": {"cell": {"a": 6.118, "b": 6.878, "c": 11.872, "beta": 120.42}, "sites": [["K", "4e", 0.0386, 0.0114, 0.2901], ["P", "4e", 0.34, 0.6588, 0.5889], ["O", "4e", 0.1406, 0.7041, 0.4491], ["O", "4e", 0.2698, 0.7155, 0.6896], ["O", "4e", 0.3908, 0.205, 0.8752], ["N", "4e", 0.3354, 0.103, 0.0901], ["H", "4e", 0.1613, 0.1514, 0.0755], ["H", "4e", 0.3566, 0.1525, 0.0133], ["H", "4e", 0.4798, 0.1638, 0.1763]], "relaxed_in": "r²SCAN", "starting_structure": "a calculated one from the Materials Project", "slab": {"atoms": 108, "thickness_A": 20.6, "surface_cell": {"a": 6.12, "b": 10.24, "gamma": 90.6}}}, "values": {"surface_energy_J_per_m2": 0.38, "ionisation_energy_eV": 6.88, "electron_affinity_eV": 1.48, "ionisation_energy_hse06_eV": 7.7, "electron_affinity_hse06_eV": 1.19, "gap_at_face_eV": 4.44, "filled_surface_states_above_valence_top_eV": 0.77, "empty_surface_states_below_conduction_bottom_eV": 0.18, "tensile_surface_stress_averaged_over_directions_N_per_m": -0.2, "outer_atoms_move_out_from_slab_middle_A": {"O": -0.23}}, "ground_state": {"method": "r²SCAN", "program": "dft", "energy_above_hull_meV_per_atom": 0, "magnetic_order": "none"}, "notes_on_the_results": {"notes": ["The remaining notes are on the crystal's structure and ground state.", "Learned potentials relaxed some other structures of this formula and put them higher, and DFT didn't calculate them, so one may still be lower."]}, "run_times": {"this_property": ["The learned potential PET-OMat, first guess at the structure, which DFT may not use (36 atoms): 13 s on 4 vCPUs (AMD EPYC).", "The learned potential PET-OMat, screening and relaxations of candidate slabs, 4 runs: from 2.4 min (at most 128 atoms, 1 face) to 15 min (at most 128 atoms, 12 faces) on 16 vCPUs (AMD EPYC), summing to 32 min.", "r²SCAN relaxation in a fixed cell, 6 runs (cell with vacuum): from 20 s (36 atoms, 9 k-points, 5 steps) to 46 s (108 atoms, 6 k-points, 7 steps) on 16 vCPUs (AMD EPYC), summing to 3.4 min.", "r²SCAN single point, 9 runs: from 7 s (36 atoms, 36 k-points) to 33 s (108 atoms, 8 k-points, cell with vacuum) on 16 vCPUs (AMD EPYC), summing to 2.9 min.", "r²SCAN single point, 3 runs (36 atoms): from 18 s (4 k-points, cell with vacuum) to 41 s (12 k-points, cell with vacuum) on 4 vCPUs (AMD EPYC), summing to 84 s.", "r²SCAN single point with band energies, 3 runs (cell with vacuum): from 37 s (72 atoms, 12 k-points, bands at 16 k-points) to 68 s (108 atoms, 8 k-points, bands at 17 k-points) on 16 vCPUs (AMD EPYC), summing to 2.6 min.", "r²SCAN single point with band energies, 2 runs (36 atoms, bands at 1 k-point): 15 s (12 k-points) and 15 s (18 k-points) on 4 vCPUs (AMD EPYC).", "HSE06 single point with band energies (36 atoms, 12 k-points, bands at 1 k-point): 17 s on 16 vCPUs (AMD EPYC).", "HSE06 single point, 3 runs (cell with vacuum): from 21 s (36 atoms, 4 k-points) to 47 s (72 atoms, 4 k-points) on 16 vCPUs (AMD EPYC), summing to 99 s.", "Together these used 12 vCPU-hours.", "These runs were for 3 cuts of its faces together."]}}